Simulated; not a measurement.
{"step": "Ru(acac)2(CO)2* → Ru(acac)2(CO)* + CO*", "abbreviations": {"acac": "acetylacetonate, C5H7O2"}, "face": "RuAl(100)", "about": "Part of a network of reactions for the thermal atomic layer deposition of RuAl on itself. The slab was cut from the crystal at rev-vdW-DF2's lattice (a = 2.993 Å), and is 8.8 Å thick, with its lowest 57% of atoms held and Al outermost. In rev-vdW-DF2 it had the lowest surface energy of 8 endings of 5 low-index faces that aren't polar, each in its smallest cell, at chemical potentials midway between those of the film's equilibria with its two neighbouring solids. In rev-vdW-DF2's tests of this slab with Cl, CO and an adatom, a finer k-mesh than the energies' moved an energy of adsorption by up to 0.02 eV (0.9%), a wider cell (where the site was the same) by 0.02 eV (0.9%), and more held layers by 0.02 eV (1.2%), where the percentages are of those energies' mean size.", "method": "Plane-wave PAW DFT in our DFT code. rev-vdW-DF2 made the structures and vibrations, from starts that learned potentials proposed, and r²SCAN+rVV10, optB88-vdW and RPBE are single points on those structures. optB88-vdW is close kin to rev-vdW-DF2, so their agreement shows little, and RPBE has no dispersion, so it binds large fragments too weakly. A star marks what is adsorbed. Each fragment is alone in its cell on a clean face, where a film that grows is crowded and rough. Energies are electronic, with no zero-point energy unless they say so. The slab is Al72Ru54, with its lowest 72 atoms held, in a cell of 1.61 nm² by 30 Å, with a dipole correction. Its k-mesh is 2×2 shifted for structures and 3×3 for energies, which are extrapolated from a Gaussian smearing of 0.2 eV. Each energy had a search for lower electronic states. rev-vdW-DF2's also tested for a magnet, and the other methods have spin only where it found one. Wavenumbers are with the slab held still, so by the reduced mass the stretch of a bond to one of its atoms is too low, by up to about half where that atom is much the lighter. Reactants and products are each at their lowest found, and apart, from runs that aren't among those timed here. For a metal complex that any cycle doses, a whole silane, H2, O2, O3 and N2O, that is only among the forms in which it lands from the gas. Free molecules and solids were relaxed in rev-vdW-DF2 too, in cells and meshes of their own, and each method has one cutoff for them and the slab. Atoms count as bonded within 1.22 times the sum of their covalent radii plus 0.1 Å, and hollows of different stacking aren't told apart.", "search": "The learned potential PET-MAD began 18 scans and 40 guesses with the bonds half made, and refined the lowest, which it also tried at 24 other places. Another learned potential climbed from 32 copies of the lowest tops. A second search began from a low pose of Ru(acac)2(CO)2* that DFT had relaxed. DFT tried 6 of the lowest paths, and a lower one may exist. Moves between sites and conformers are taken to be faster than the step. One calculator jumped between all these structures, which is the likely cause of any warning on its trajectory's energy.", "known_errors": ["Against 15 barriers of small molecules on Ru, Rh, Ir and NiAl, derived from measurements (three are those of functionals that match molecular beams, one of them RPBE), the mean absolute error was 0.41 eV (46% of the mean size) in rev-vdW-DF2, 0.50 (55%) in r²SCAN+rVV10, 0.35 (39%) in optB88-vdW and 0.16 (18%) in RPBE. On average rev-vdW-DF2 put the 7 from the gas 0.56 eV (77%) too low, the 5 splittings on the surface 0.29 eV (31%) too low and the 3 recombinations 0.28 eV (22%) too high. In rev-vdW-DF2, 29 differences between them of over 0.2 eV (0.87 on average) were 58% off, and 86% had the right sign. So rev-vdW-DF2 missed our pass mark (0.2 eV and 25%, with differences under 50% off and 85% right in sign). RPBE met it. Trends between faces are barely tested. No measured case had a halogen, a precursor or a large ligand, or was on Mo or a silicide.", "In all 26 whole reactions that were checked against tabulated enthalpies (of metal halides, carbonyls and RuO₄), all four methods put the way from the gaseous precursor to the film too far uphill, by a mean 1.6 to 1.9 eV a molecule (47% to 57% of the mean size). Their spread doesn't show this error, and how it's shared among the steps is unknown.", "A random 162 steps were searched again on PET-MAD alone, about three times as hard and from another seed. In rev-vdW-DF2 its top was over 0.1 eV lower (about 14% of a typical barrier) in 24, and that much higher in 11. Only 10 of the lower ones were converged saddles that lead to the products, and those were at most 0.5 eV lower.", "As a test of the program alone, VASP made r²SCAN+rVV10 single points on the same structures for 1099 steps of smaller fragments without spin. Its barriers differed from our DFT code's by a mean 0.004 eV (0.6% of their mean size), and by at most 0.03."], "outcome": "The top is a saddle that was converged on DFT's forces, with a negative curvature along its mode. DFT relaxations from its two sides gave the structures before and after it. Those could stop at 0.05 eV/Å, so either may be a shelf and no true minimum.", "top_above_the_reactants_eV": {"rev-vdW-DF2": 0.93, "r²SCAN+rVV10": 0.96, "optB88-vdW": 0.9, "RPBE": 1.18, "range": "0.28 eV, 28% of their mean size (0.06 eV without RPBE)"}, "top_above_the_free_molecule_eV": {"rev-vdW-DF2": -3.58, "r²SCAN+rVV10": -3.5, "optB88-vdW": -3.96, "RPBE": -1.02, "range": "2.94 eV, 98% of their mean size (0.46 eV without RPBE)", "signs": "agree"}, "reaction_energy_eV": {"rev-vdW-DF2": -0.55, "r²SCAN+rVV10": -0.54, "optB88-vdW": -0.55, "RPBE": -0.57, "range": "0.03 eV, 5% of their mean size (0.01 eV without RPBE)", "signs": "agree"}, "rates": {"about": "By transition-state theory, at kT/h over the highest in free energy of the top and the two sides, with no tunnelling, diffusion or count of equivalent paths. Where two fragments meet, a constant is per site, and is to be multiplied by both coverages. The adsorbate's atoms vibrate harmonically on a rigid slab, with imaginary modes and those under 50 cm⁻¹ raised to that, which understates the entropy of what is loosely bound.", "°C": [200, 300, 400], "forward": {"rev-vdW-DF2_zero_point_change_to_the_top_eV": -0.05, "rev-vdW-DF2_prefactor_over_the_top_at_300_°C_per_s": "5.2e+12", "log10_rate_constant_per_s": {"rev-vdW-DF2": [3.3, 5.0, 6.2], "r²SCAN+rVV10": [3.0, 4.7, 5.9], "optB88-vdW": [3.6, 5.2, 6.4], "RPBE": [0.6, 2.8, 4.3], "range": [3.0, 2.4, 2.1], "range_without_RPBE": [0.6, 0.5, 0.5]}}, "backward": {"rev-vdW-DF2_zero_point_change_to_the_top_eV": -0.02, "rev-vdW-DF2_prefactor_over_the_top_at_300_°C_per_s": "6.3e+12", "log10_rate_constant_per_s": {"rev-vdW-DF2": [-2.7, 0.0, 1.9], "r²SCAN+rVV10": [-2.9, -0.1, 1.8], "optB88-vdW": [-2.4, 0.3, 2.2], "RPBE": [-5.6, -2.4, -0.1], "range": [3.2, 2.7, 2.3], "range_without_RPBE": [0.5, 0.4, 0.4]}}, "from_the_gas": {"about": "Of an ideal gas that is trapped at every collision, and then either leaves or takes this step, on 15 sites a nm².", "collisions_per_site_and_s_at_10_Pa": [4300.0, 3900.0, 3600.0], "log10_chance_per_collision": {"rev-vdW-DF2": [0.0, 0.0, 0.0], "r²SCAN+rVV10": [0.0, 0.0, 0.0], "optB88-vdW": [0.0, 0.0, 0.0], "RPBE": [0.0, 0.0, -0.2], "range": [0.0, 0.0, 0.2], "range_without_RPBE": [0.0, 0.0, 0.0]}}}, "in_rev-vdW-DF2": {"apart": {"Ru(acac)2(CO)2*": "O to 1 Al (×4); C to 1 Al", "Ru(acac)2(CO)*": "Ru to 1 Al; O to 1 Al (×5); C to 1 Al", "CO*": "C to 1 Al"}, "along_the_path": {"before": {"eV_against_the_top_on_the_structures_mesh": -0.93, "parting_Ru1–C30_Å": 1.83, "bonded": "O to 1 Al (×4); C to 1 Al"}, "top": {"eV_against_the_top_on_the_structures_mesh": 0.0, "parting_Ru1–C30_Å": 2.87, "bonded": "O to 1 Al (×4); C to 1 Al"}, "after": {"eV_against_the_top_on_the_structures_mesh": -0.73, "parting_Ru1–C30_Å": 4.65, "bonded": "O to 1 Al (×4); C to 1 Al (×2)"}}, "at_the_top": {"bonds_to_the_slab_Å": {"O7–Al(s)": [1.81], "O15–Al(s)": [1.78], "O21–Al(s)": [1.82], "C24–Al(s)": [2.12], "O29–Al(s)": [1.84]}, "own_bonds_Å": {"Ru1–C6": 2.11, "C2–C6": 1.5, "Ru1–O7": 2.22, "C6–O7": 1.36, "Ru1–C8": 2.14, "C6–C8": 1.43, "Ru1–C10": 2.26, "C8–C10": 1.45, "C10–C11": 1.51, "C10–O15": 1.33, "C16–C20": 1.51, "C20–O21": 1.33, "C20–C22": 1.39, "C22–C24": 1.49, "C24–C25": 1.52, "Ru1–O29": 2.1, "C24–O29": 1.47, "C30–O31": 1.15, "Ru1–C32": 1.81, "C32–O33": 1.17}, "bader_charge_e": -3.44, "bader_charges_e": {"Ru1": 0.79, "C2": 0.04, "C6": 0.5, "O7": -1.34, "C8": -0.1, "C10": 0.62, "C11": 0.03, "O15": -1.38, "C16": 0.02, "C20": 0.55, "O21": -1.35, "C22": -0.2, "C24": -0.07, "C25": 0.03, "O29": -1.25, "C30": 0.97, "O31": -1.14, "C32": 0.84, "O33": -1.14}, "work_function_eV": {"clean": 3.39, "with_it": 3.96}, "largest_move_of_a_slab_atom_Å": 0.25, "wavenumbers_cm-1": "101i 30 44 57 64 72 80 87 97 99 114 130 137 140 159 174 179 185 191 199 206 214 223 227 242 251 256 276 326 332 351 379 400 402 432 440 457 470 482 541 545 562 579 587 599 615 691 763 821 859 883 890 903 938 984 989 994 1002 1006 1007 1017 1045 1133 1141 1177 1247 1269 1329 1331 1340 1343 1348 1356 1405 1412 1416 1418 1421 1429 1436 1441 1464 1523 1907 1986 2895 2900 2916 2924 2956 2960 2984 2996 3002 3021 3040 3041 3045 3071", "structure_Å": "Ru1 0.00 0.00 3.10; C2 0.46 -3.19 3.89; H3 1.18 -3.99 3.63; H4 0.41 -3.10 4.98; H5 -0.53 -3.50 3.50; C6 0.90 -1.90 3.26; O7 0.69 -1.76 1.93; C8 1.74 -0.95 3.90; H9 1.84 -1.02 4.99; C10 2.25 0.21 3.21; C11 2.76 1.37 4.03; H12 3.86 1.26 4.14; H13 2.31 1.41 5.03; H14 2.56 2.31 3.50; O15 2.79 0.13 2.00; C16 0.34 4.74 3.20; H17 1.09 5.29 2.60; H18 0.86 4.37 4.10; H19 -0.45 5.43 3.52; C20 -0.19 3.56 2.43; O21 0.75 2.77 1.92; C22 -1.55 3.29 2.41; H23 -2.17 4.04 2.93; C24 -2.30 2.06 2.04; C25 -3.35 1.70 3.08; H26 -4.02 2.55 3.26; H27 -2.89 1.42 4.05; H28 -3.96 0.85 2.73; O29 -1.41 0.91 1.84; C30 -2.38 -1.59 2.91; O31 -2.94 -1.88 3.87; C32 -0.39 0.89 4.63; O33 -0.58 1.40 5.67; Al(s) 0.92 -1.79 0.14; Al(s) 2.98 0.30 0.24; Al(s) 0.92 2.43 0.14; Al(s) -3.20 2.40 0.15; Al(s) -1.20 0.38 0.09"}}, "notes": ["Ru(acac)2(CO)2* is taken as it lands from the gas, with no full bond from its Ru to the slab. A form with one may be much lower, and may be the one in which it lands on another face.", "Whatever has over nine atoms other than H is in a wider cell than the rest. Each energy is taken against its own cell's clean slab."], "run_times": ["a search for a fragment's poses with the learned potential PET-MAD (159 atoms): 1,944 s on 16 vCPUs (AMD EPYC).", "a search for a step's saddles with the learned potential PET-MAD, 2 runs (159 atoms): 3,391 to 3,449 s each on 16 vCPUs (AMD EPYC, Intel Xeon).", "rev-vdW-DF2 search for a saddle and its ends in our DFT code, with the learned potential PET-MAD choosing the steps, 3 runs (159 atoms): 1,337 to 4,360 s each on 16 vCPUs (AMD EPYC, Intel Xeon).", "rev-vdW-DF2 relaxation of a slab in our DFT code (126 atoms): 84 s on 16 vCPUs (AMD EPYC).", "rev-vdW-DF2 single point on a slab in our DFT code, with a search for lower electronic states, 3 runs (126 to 159 atoms): 59 to 556 s each on 16 vCPUs (AMD EPYC).", "r²SCAN+rVV10 single point on a slab in our DFT code, with a search for lower electronic states, 2 runs (126 to 159 atoms): 273 to 563 s each on 16 vCPUs (AMD EPYC, Intel Xeon).", "optB88-vdW single point on a slab in our DFT code, with a search for lower electronic states, 2 runs (126 to 159 atoms): 100 to 195 s each on 16 vCPUs (AMD EPYC, Intel Xeon).", "RPBE single point on a slab in our DFT code, with a search for lower electronic states, 2 runs (126 to 159 atoms): 68 to 105 s each on 16 vCPUs (AMD EPYC).", "searches for saddles and their ends with a learned potential, and not DFT (159 atoms): 34 s on one shared H100.", "rev-vdW-DF2 force constants of an adsorbate by finite differences in our DFT code, 6 runs (159 atoms): 1,185 to 2,259 s each on 16 vCPUs (AMD EPYC, Intel Xeon)."]}